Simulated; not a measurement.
{"formula": "Mo(SO4)2", "space_group": "P-1", "property": "orbital make-up of the electronic states", "method": {"name": "r²SCAN+U+rVV10 (U = 2.7 eV on Mo), with Löwdin's projections of the states", "program": "our DFT code", "known_error": "In our tests on eleven compounds of Cr to Ni, VASP's U, which acts on other orbitals than our DFT code's, gave the d states 1 to 9 points more of the valence edge, in one made the lowest empty state another band's, and moved the d states' centre up by up to 0.4 eV and the anion's p down by up to 0.6 in the five where those were compared, while another choice of orbitals often changes a share by 10 to 60% of itself."}, "notes": ["Our DFT code projects the states on free atoms' orbitals, made orthogonal by Löwdin's method, and our own script averages over energy, so counts and shares are approximate.", "A shell's centre is the mean energy of the middle 80% of its filled states, over all its element's atoms, and its marks are the means around their 10% and 90% points. Its count includes its share of the bonds, so a formally empty shell has one too.", "What a shell has below the lowest energy that is counted, as in the 2s bands of N, O and F, is left out, so its count can be short.", "Energies are from the valence-band top, and states are counted down to −12 eV. A shell may have gaps between its marks, so its centre is a mean and needn't be a level. Weight in a distant band can pull a mark far out, and the centre too.", "The U lowers the filled states of the shell that it acts on and raises the empty ones, so these figures depend on its size.", "The shares of the highest filled and the lowest empty state are means over any states that are degenerate with them. Those within 0.3 eV can differ, since a flatter band nearby can outweigh that state.", "The rest of the states lies in shells that aren't named, such as most elements' outer s, or in no orbital, as between the atoms. Most metals' empty p shells aren't projected on, so their neighbours' counts and shares take in part of that weight.", "The remaining notes are on the crystal's structure and ground state.", "r²SCAN+U+rVV10 can choose the wrong magnetic order, or give one to a crystal that really has none.", "With a U, an order of the d orbitals can distort a crystal far more than it really does."], "caution": "The crystal's structure or ground state is in some doubt; see the notes after the results.", "values": {"filled_shells": {"Mo 4d": {"electrons_per_atom": 3.7, "centre_eV": -3.64, "lower_mark_eV": -8.2, "upper_mark_eV": -0.6}, "S 3p": {"electrons_per_atom": 1.3, "centre_eV": -6.95, "lower_mark_eV": -8.3, "upper_mark_eV": -3.6}, "O 2p": {"electrons_per_atom": 4.8, "centre_eV": -3.76, "lower_mark_eV": -7.9, "upper_mark_eV": -1.3}}, "shares_within_0.3_eV_of_the_valence_band_top_percent": {"O 2p": 52, "Mo 4d": 44, "S 3p": 1, "the rest": 3}, "shares_within_0.3_eV_of_the_conduction_band_bottom_percent": {"Mo 4d": 67, "O 2p": 29, "S 3p": 1, "the rest": 3}, "shares_of_the_highest_filled_state_percent": {"O 2p": 57, "Mo 4d": 40, "S 3p": 1, "the rest": 3}, "shares_of_the_lowest_empty_state_percent": {"Mo 4d": 68, "O 2p": 27, "S 3p": 2, "the rest": 3}, "other_spins_edge_below_the_valence_band_top_eV": 1.02, "other_spins_edge_above_the_conduction_band_bottom_eV": 1.21, "top_and_bottom_have_opposite_spins": false}, "structure": {"cell": {"a": 4.739, "b": 5.677, "c": 5.852, "alpha": 66.71, "beta": 80.95, "gamma": 81.1}, "sites": [["Mo", "1a", 0, 0, 0], ["S", "2i", 0.3355, 0.1943, 0.2029], ["O", "2i", 0.2197, 0.3006, 0.9454], ["O", "2i", 0.2211, 0.9353, 0.3111], ["O", "2i", 0.2527, 0.3565, 0.339], ["O", "2i", 0.3432, 0.8486, 0.8365]], "relaxed_in": "r²SCAN+U+rVV10 (U = 2.7 eV on Mo)", "starting_structure": "a calculated one from the Alexandria database"}, "ground_state": {"method": "r²SCAN+U+rVV10", "program": "our DFT code", "energy_above_hull_meV_per_atom": 31, "magnetic_order": "ferromagnetic", "kind_of_order_is_decided_in_this_method": false}, "notes_on_the_results": {"notes": ["The remaining notes are on the crystal's structure and ground state.", "The crystal's relaxation began in space group C2/m with 11 atoms in the primitive cell, and didn't keep that symmetry.", "The magnetic order is undecided, since the lowest states are too close to rank with confidence.", "The gap depends on the order: in r²SCAN+U+rVV10 and on the same k-points, another state, with opposed spins and no net moment, has a gap that is 0.06 eV wider.", "The electrons with a U may settle in several states, and this is the lowest that a search found in this cell.", "The gap in r²SCAN+U+rVV10 may be too narrow, but a U on Mo or W can also open a gap in a crystal that is really a metal."]}, "run_times": {"this_property": ["Our DFT code, r²SCAN+U+rVV10 single point with density of states (11 atoms, 150 k-points, 1,452-point k-mesh for the density of states, spin-polarised): 52 s on 16 vCPUs (AMD EPYC)."]}}